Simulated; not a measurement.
{"formula": "Sr2CoTiO6", "space_group": "Fm-3m", "property": "magnetocrystalline anisotropy and orbital moments", "method": {"name": "r²SCAN with spin–orbit coupling, by second variation with a local stand-in for r²SCAN's exchange–correlation kernel in the spins' response", "program": "dft", "known_error": "Our tests hardly cover such a crystal, and so don't give its error."}, "notes": ["In the calculated order, spins are opposed in half of the Co–Co pairs at 5.41 Å and in all at 7.66 Å. The real crystal's pattern can be another.", "Orbital moments are means over a site's atoms, within atomic spheres, in second variation, and positive where parallel to the atom's spin.", "The finest k-mesh has 1,568 points, with 128 empty bands and a smearing of 0.1 eV.", "The anisotropy is for 0 K, and includes the dipolar energy. We haven't tested the orbital moments against measurements.", "The remaining notes are on the crystal's structure and ground state.", "In our tests on oxides, the gap in r²SCAN with a U missed measured ones by 0.5 eV on average, and was about as often too wide as too narrow.", "r²SCAN+U can choose the wrong magnetic order, or give one to a crystal that really has none."], "caution": "Some of these results are doubtful; see the notes after them.", "structure": {"cell": {"a": 7.657}, "sites": [["Sr", "8c", 0.25, 0.25, 0.25], ["Co", "4a", 0, 0, 0], ["Ti", "4b", 0.5, 0.5, 0.5], ["O", "24e", 0.2455, 0, 0]], "relaxed_in": "r²SCAN+U (U = 2.3 eV on Co and 1.4 eV on Ti)", "starting_structure": "a calculated one from the Alexandria database"}, "values": {"anisotropy_constant_MJ_per_m3": 0.33, "anisotropy_energy_meV_per_magnetic_atom": 0.23, "easy_axis": "[0 1 −1]", "hard_axis": "a", "direction_is_clear_of_the_known_error": null, "orbital_moments_μB": {"spins along [0 1 −1]": {"Co": 0.067, "O": 0.002}, "spins along [011]": {"Co": 0.014, "O": 0.001}}}, "ground_state": {"method": "r²SCAN+U", "program": "dft", "energy_above_hull_meV_per_atom": 39, "magnetic_order": "antiferromagnetic"}, "notes_on_the_results": {"notes": ["These values may be far off, even in sign, since it is an insulator whose Co has 3 of one spin's d orbitals, and 2 of the other's, over 80% full.", "Spin–orbit coupling is added to the collinear state by second variation. In r²SCAN the spin moments within atomic spheres are Co ±0.78, O ±0.02 μB. This calculation leaves out the U, so its moments and gap differ from the ground state's. Without spin–orbit coupling, and on a rough k-mesh, the gap is about 0.3 eV.", "The easiest direction comes out as [0 1 −1]. Spins along [011] cost 0.233 meV per magnetic atom more, and along a, the hardest, 0.653. The barrier between the first two is K = 0.332 MJ/m³. In our tests on insulators semilocal functionals have missed by as much as this K, so which direction is easiest is in some doubt. The order has less symmetry than the crystal, and this is for the domain whose spins are reversed by the shortest step along [110] and kept by that along [011].", "In meV per magnetic atom, the energy along [011] less that along [0 1 −1] is made of +0.234 from spin–orbit coupling in second variation and −0.002 from the dipolar fields of every atom's moment, an anion's too (without a sample's shape). Half the change in each element's spin–orbit energy is Sr −0.001, Co +0.299, Ti +0.004, O −0.046. That splits what two elements cause together equally between them, and would add up to the first part if second order were exact.", "The DFT code's own check of how the spins respond is poor here, so second variation may be far off a self-consistent result."]}, "run_times": {"this_property": ["r²SCAN single point with force-theorem magnetic anisotropy, 6 runs (20 atoms, spin-polarised): from 42 s (64 k-points) to 6.3 min (196 k-points, 1,568-point k-mesh for the non-self-consistent bands) on 16 vCPUs (AMD EPYC), summing to 16 min.", "pymatgen, Ewald sums of magnetic dipoles: 2 s on 4 vCPUs (AMD EPYC).", "Together these used 4.3 vCPU-hours."]}}